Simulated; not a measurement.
{"formula": "Ag3PSe4", "space_group": "Pmn2_1", "property": "point defect", "of": {"defect": "N on Se's site", "site": ["Se", "2a", 0, 0.8105, 0.0744]}, "method": {"name": "HSE06 supercell at one k-point, with the atoms held where r²SCAN left them after a search in PBEsol, and corrected for its size", "program": "VASP 6.6.1, with our DFT code for the band gap and the permittivities, and pydefect 0.10.1 for the correction", "known_error": "Only two deep acceptors' levels were checked, which were 0.06 and 0.13 eV deeper than measured."}, "notes": ["Charges from +1 to −1 were calculated, in a supercell of 48 atoms whose images lie 9.9 Å apart. There, at one mean-value k-point, away from Γ, VASP relaxed nine defect structures with PBEsol, and then, with r²SCAN, the best at each charge that the defect held. A relaxation stops, often at its first step in the second functional, once it is predicted to gain under 4 meV more in the first or 8 meV in the second, and that gain is counted. One that runs out of steps may have up to 50 meV left. The size correction (after Kumagai and Oba) uses a static permittivity of 10.7 to 11.8 by axis. Of three sites it is on the one that is lowest at a charge of −1, by 0.02 and 0.11 eV in PBEsol. Its other charges were started only there, and on another site its levels may differ.", "Only the nearest neighbours are listed, so longer bonds may be left out.", "The remaining notes are on the crystal's structure and ground state.", "r²SCAN puts Cu's and Ag's filled d levels too high, so such a compound's gap is typically 0.6 to 1.1 eV too narrow, and can close."], "caution": "Some of these results are doubtful; see the notes after them.", "values": {"host_band_gap_eV": 1.41, "stable_charges": [0, -1], "transition_levels": [{"charges": "0/-1", "above_valence_band_eV": null, "below_conduction_band_eV": null}]}, "structure": {"cell": {"a": 7.959, "b": 7.343, "c": 6.674}, "sites": [["Ag", "2a", 0, 0.1622, 0], ["Ag", "4b", 0.2045, 0.2793, 0.3778], ["P", "2a", 0, 0.7984, 0.4077], ["Se", "2a", 0, 0.0645, 0.5694], ["Se", "2a", 0, 0.8105, 0.0744], ["Se", "4b", 0.2252, 0.6372, 0.5032]], "relaxed_in": "r²SCAN", "starting_structure": "a calculated one from the Materials Project"}, "ground_state": {"method": "r²SCAN", "program": "our DFT code", "energy_above_hull_meV_per_atom": 2, "magnetic_order": "none"}, "notes_on_the_results": {"notes": ["VASP then ran HSE06 on three of the defect's structures and on the perfect cell, with the atoms held. Those are the states that were stable in r²SCAN or might become so, and the hybrid hasn't tested any other charge. The valence-band top is the perfect cell's highest level, moved by r²SCAN's step from its k-point to the true top, and the gap of 1.4 eV is HSE06's by our DFT code.", "A carrier that is widely spread in r²SCAN isn't shown to be localised in the hybrid. In so small a cell its exchange with itself and the size correction then make its level too deep, so that isn't settled. In our tests such acceptors came out 0.15 to 0.35 eV deeper than measured.", "As the Fermi level rises through the gap, the defect's charge goes from 0 to −1. (0/−1) isn't settled, and came out 0.15 eV above the valence-band top and 1.25 eV below the conduction-band bottom. No positive state was found to be stable in the gap (though the crossing (+1/0) lies only 0.25 eV inside the valence band).", "Counting from the valence-band top, the study from r²SCAN's energies, in the same gap, has (0/−1) at 0.02 eV. Not all of that study's levels are settled.", "At a charge of −1, it has 1 P at 1.55 Å and 3 Ag at 2.22 to 2.28 Å, where Se had 1 P at 2.23 Å and 3 Ag at 2.63 to 2.77 Å, and lies 0.5 Å off the site, and 2 Ag atoms have moved 0.8 to 0.9 Å towards the defect's site. At a charge of 0, with one unpaired electron and 42% of the atoms' spin on one N and two Ag, it has 1 P at 1.57 Å and 3 Ag at 2.18 to 2.32 Å, where Se had 1 P at 2.23 Å and 3 Ag at 2.63 to 2.77 Å, and lies 0.5 Å off the site, and 2 Ag atoms have moved 0.9 to 1.0 Å towards the defect's site.", "At a charge of +1 at least one starting structure didn't settle, or rearranged the whole cell, and is left out.", "The remaining notes are on the crystal's structure and ground state.", "The crystal's relaxation moved far from the starting structure."]}, "run_times": {"this_property": ["Our DFT code, r²SCAN single point (16 atoms, 36 k-points): 24 s on 4 vCPUs (AMD EPYC).", "Our DFT code, HSE06 single point with band energies (16 atoms, 54 k-points, bands at 1 k-point): 6.0 min on 16 vCPUs (Intel Xeon).", "Our DFT code, r²SCAN single point with band energies (16 atoms, 54 k-points, bands at 4 k-points): 28 s on 4 vCPUs (AMD EPYC).", "Our DFT code, r²SCAN DFPT Γ-point phonons, permittivity and Born charges with their ground state (16 atoms, 72 k-points, 252-point k-mesh for the density and further k-points of its own for the field's response): 6.7 min on 16 vCPUs (Intel Xeon).", "pydefect, finite-size charge corrections, 13 runs: 1 to 4 s each on 4 vCPUs, summing to 29 s.", "Its runs, timed or not, include those on the perfect crystal, and the semilocal search for the defect's structures."]}}